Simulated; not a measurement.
{"fragment": "Al(Me-amd)", "formula": "AlC4H9N2", "abbreviations": {"Me-amd": "N,N'-dimethylacetamidinate, C4H9N2"}, "face": "Rh(111)", "about": "Part of a network of reactions for the thermal atomic layer deposition of Rh on itself. The slab was cut from the crystal at rev-vdW-DF2's lattice (a = 3.811 Å), and is 6.6 Å thick, with its lowest 50% of atoms held. In rev-vdW-DF2's tests of this slab with Cl, CO and an adatom, a finer k-mesh than the energies' moved an energy of adsorption by up to 0.01 eV (0.6%), a wider cell (where the site was the same) by 0.04 eV (2.1%), and more held layers by 0.06 eV (3.0%), where the percentages are of those energies' mean size. The clean slab has no moment in rev-vdW-DF2, but r²SCAN+rVV10 has a magnetic state that is 3 meV an atom lower, which isn't used.", "method": "Plane-wave PAW DFT. rev-vdW-DF2 made the structures and vibrations, from starts that learned potentials proposed, and r²SCAN+rVV10, optB88-vdW and RPBE are single points on those structures. optB88-vdW is close kin to rev-vdW-DF2, so their agreement shows little, and RPBE has no dispersion, so it binds large fragments too weakly. A star marks what is adsorbed. Each fragment is alone in its cell on a clean face, where a film that grows is crowded and rough. Energies are electronic, with no zero-point energy unless they say so. The slab is Rh64, with its lowest 32 atoms held, in a cell of 1.01 nm² by 25 Å, with a dipole correction. Its k-mesh is 2×2 shifted for structures and 3×3 shifted for energies, which are extrapolated from a Gaussian smearing of 0.2 eV. Each energy had a search for lower electronic states. rev-vdW-DF2's also tested for a magnet, and the other methods have spin only where it found one. Free molecules and solids were relaxed in rev-vdW-DF2 too, in cells and meshes of their own, and each method has one cutoff for them and the slab. Atoms count as bonded within 1.22 times the sum of their covalent radii plus 0.1 Å, and hollows of different stacking aren't told apart. Wavenumbers are with the slab held still, so by the reduced mass the stretch of a bond to one of its atoms is too low, by up to about half where that atom is much the lighter.", "search": "The learned potential PET-MAD relaxed 112 starts, which were made by docking it at random sites. It then tried 96 changes to the lowest. Another learned potential relaxed 144 more starts. DFT relaxed 5 of the proposed structures.", "known_errors": ["Against 9 binding energies of H, O and small molecules on Ru, Rh and Ir, derived from measurements, the mean absolute error was 0.33 eV (29% of the mean size) in rev-vdW-DF2, 0.49 (43%) in r²SCAN+rVV10, 0.33 (29%) in optB88-vdW and 0.29 (25%) in RPBE. In rev-vdW-DF2, all of them were too strong. RPBE's error is mostly that of NH₃ and two alkanes, which it binds too weakly or not at all. In rev-vdW-DF2, 7 differences between them of over 0.2 eV (0.61 on average) were 25% off, and 100% had the right sign. So rev-vdW-DF2 missed our pass mark (0.2 eV and 25%, with differences under 50% off and 85% right in sign). Trends between faces are barely tested. No measured case had a halogen, a precursor or a large ligand, or was on Mo or a compound.", "In all 26 whole reactions that were checked against tabulated enthalpies (of metal halides, carbonyls and RuO₄), all four methods put the way from the gaseous precursor to the film too far uphill, by a mean 1.6 to 1.9 eV a molecule (47% to 57% of the mean size). Their spread doesn't show this error, and how it's shared among the steps is unknown.", "A random 75 early fragments were searched again, about three times as hard and from another seed. In rev-vdW-DF2 that found a state over 0.1 eV lower (3% of a mean formation energy) in 6 of them, by at most 0.8 eV. The larger ones among them had had about 50 to 65 starts on PET-MAD, where later ones have 112."], "formation_energy_eV": {"reaction": "Al(solid) + 4 CH4(g) + 2 NH3(g) → Al(Me-amd)* + 6.5 H2(g)", "rev-vdW-DF2": 1.34, "r²SCAN+rVV10": 1.75, "optB88-vdW": 1.08, "RPBE": 3.04, "range": "1.96 eV, 109% of their mean size (0.67 eV without RPBE)", "signs": "agree"}, "in_rev-vdW-DF2": {"bonded": "Al to 3 Rh", "bonds_to_the_slab_Å": {"Al1–Rh(s)": [2.44, 2.54, 2.54]}, "own_bonds_Å": {"Al1–N6": 1.93, "C2–N6": 1.44, "Al1–C7": 2.34, "N6–C7": 1.34, "C7–C8": 1.49, "Al1–N12": 1.93, "C7–N12": 1.34, "N12–C13": 1.44}, "bader_charge_e": 1.27, "bader_charges_e": {"Al1": 2.09, "C2": 0.37, "N6": -1.36, "C7": 0.98, "C8": 0.02, "N12": -1.36, "C13": 0.37}, "work_function_eV": {"clean": 5.43, "with_it": 3.83}, "d_band_centre_of_the_bonded_atoms_when_clean_eV": -1.77, "largest_move_of_a_slab_atom_Å": 0.06, "wavenumbers_cm-1": "18i 32 38 45 74 89 99 115 136 156 186 201 258 271 319 509 553 581 584 796 929 1008 1062 1086 1106 1125 1136 1251 1346 1380 1400 1415 1427 1438 1440 1440 1444 1494 1502 2897 2900 2945 2949 2953 2992 2993 3015 3053", "poses_and_their_eV_above_it_on_the_structures_mesh": [["Al to 3 Rh", 0.0], ["Al to 3 Rh", 0.03], ["Al to 3 Rh; N to 1 Rh (×2); C to 1 Rh", 0.24]], "structure_Å": "Al1 0.00 0.00 1.95; C2 0.66 2.45 3.90; H3 1.27 2.88 3.09; H4 1.27 2.43 4.82; H5 -0.20 3.13 4.07; N6 0.25 1.12 3.50; C7 -0.55 0.32 4.21; C8 -1.10 0.64 5.56; H9 -0.36 1.19 6.16; H10 -1.98 1.29 5.45; H11 -1.41 -0.27 6.10; N12 -0.82 -0.79 3.51; C13 -1.73 -1.84 3.92; H14 -1.38 -2.35 4.83; H15 -1.78 -2.58 3.11; H16 -2.76 -1.47 4.09; Rh(s) -0.10 1.65 0.02; Rh(s) 1.31 -0.76 0.04; Rh(s) -1.47 -0.74 0.02"}, "run_times": ["a search for a fragment's poses with the learned potential PET-MAD (80 atoms): 1,245 s on 16 vCPUs (Intel Xeon).", "relaxations with a learned potential, and not DFT (80 atoms): 27 s on one shared H100.", "rev-vdW-DF2 relaxation of a slab, 6 runs (64 to 80 atoms): 27 to 550 s each on 16 vCPUs (AMD EPYC, Intel Xeon).", "rev-vdW-DF2 single point on a slab, with a search for lower electronic states, 3 runs (64 to 80 atoms): 18 to 278 s each on 16 vCPUs (AMD EPYC).", "r²SCAN+rVV10 single point on a slab, with a search for lower electronic states, 2 runs (64 to 80 atoms): 101 to 304 s each on 16 vCPUs (AMD EPYC, Intel Xeon).", "optB88-vdW single point on a slab, with a search for lower electronic states, 2 runs (64 to 80 atoms): 40 to 55 s each on 16 vCPUs (AMD EPYC).", "RPBE single point on a slab, with a search for lower electronic states, 2 runs (64 to 80 atoms): 29 to 90 s each on 16 vCPUs (AMD EPYC, Intel Xeon).", "rev-vdW-DF2 force constants of an adsorbate by finite differences in the DFT code, 3 runs (80 atoms): 527 to 1,189 s each on 16 vCPUs (AMD EPYC, Intel Xeon)."]}